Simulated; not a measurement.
{"formula": "Sn3GeO8", "space_group": "Immm", "property": "self-trapping of a carrier as a small polaron", "of": {"carrier": "electron"}, "method": {"name": "r²SCAN supercell at one k-point, searched from several distortions in PBEsol, with the carrier's self-interaction avoided by taking its energy from an orbital of the distorted, neutral cell and its forces from a run with a twentieth of it", "program": "VASP 6.6.1, with our DFT code for the permittivities", "known_error": "In 34 cases in oxides and halides, of which only three were free holes, it agreed with measurement on whether a carrier traps itself."}, "notes": ["A starting distortion around a single atom was calculated for Sn and Ge, and for no other element.", "Only a few of the crystal's bonds and sites were distorted, so a trap elsewhere isn't ruled out.", "The values leave out spin–orbit coupling.", "The remaining notes are on the crystal's structure and ground state.", "The gap of an oxide of Zn, Cd, In or tetravalent Sn in r²SCAN is often half the real one."], "values": {"trapping_energy_eV": 0.0}, "structure": {"cell": {"a": 6.239, "b": 6.609, "c": 6.627}, "sites": [["Sn", "2a", 0, 0, 0], ["Sn", "4f", 0.2494, 0.5, 0], ["Ge", "2b", 0, 0.5, 0.5], ["O", "4g", 0, 0.3028, 0], ["O", "4h", 0, 0.2028, 0.5], ["O", "8m", 0.2675, 0, 0.1874]], "relaxed_in": "r²SCAN", "starting_structure": "an ordered model of a disordered alloy, made by putting other elements into a structure from the Materials Project or the Crystallography Open Database and relaxing it with the learned potential PET-OMat"}, "ground_state": {"method": "r²SCAN", "program": "our DFT code", "energy_above_hull_meV_per_atom": 35, "magnetic_order": "none"}, "notes_on_the_results": {"notes": ["The supercell has 96 atoms, and its images lie 11.2 Å apart. In that cell, at one mean-value k-point, away from Γ, VASP relaxed four starting distortions with PBEsol, in which none bound the electron, and then the likeliest of them with r²SCAN. In r²SCAN, at that k-point, the undistorted cell's lowest empty orbital is 45% on O, 38% on Sn and 17% on Ge, counting only what lies within spheres about the atoms, which would miss much of it if it is s-like.", "No self-trapped electron was found. From the likeliest starting structure it spread too far to count as localised in both functionals, even when the forces that it exerts on the atoms were artificially increased. So the trapping energy is given as 0. A large polaron, wider than the cell, isn't ruled out."]}, "run_times": {"this_property": ["Our DFT code, r²SCAN single point (12 atoms, 4×4×4 k-mesh): 4 s on 4 vCPUs (AMD EPYC).", "Our DFT code, r²SCAN DFPT Γ-point phonons, permittivity and Born charges with their ground state (12 atoms, 108 k-points, further k-points of its own for the field's response): 29 s on 16 vCPUs (AMD EPYC).", "pydefect, finite-size charge corrections, 2 runs: 2 s each on 4 vCPUs."]}}